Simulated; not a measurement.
{"defect": "a vacancy of O", "place": "1.3 Å from the electrode's outer plane at interface 2", "stack": "orthorhombic Hf₀.₅Zr₀.₅O₂ between TiN(111) electrodes with 5.6 more O per nm²", "series": ["A vacancy of O (3-fold in the interior), in a stack of orthorhombic Hf₀.₅Zr₀.₅O₂ between TiN(111) electrodes with 5.6 more O per nm², by its depth", "A vacancy of O at the interface, for orthorhombic Hf₀.₅Zr₀.₅O₂ between electrodes, by the electrode", "A vacancy of O (4-fold in the interior), in a stack of orthorhombic Hf₀.₅Zr₀.₅O₂ between TiN(111) electrodes with 5.6 more O per nm², by its depth"], "model": "The clean cell has 374 atoms and an area of 160 Å², with sides of 15.2 and 10.5 Å. It repeats the electrode and the oxide with no vacuum, so it's a shorted capacitor with two interfaces, whose outer planes of metal are 18.1 Å apart. The electrode is 7 atomic planes of rock-salt TiN(111), ending in Ti. It's strained by +1.6% and +1.3% in the plane, to fit the oxide, which has r²SCAN's lattice. The oxide has 9 O atoms beyond its formula for each interface. Its interior is polarised across the layers, from interface 2 towards interface 1, and its planes of Hf and Zr alternate. From interface 1 to 2, its planes of 12 cations have 20, 24, 25, 24, 24, 24 and 21 O atoms before, between and after them. The oxide's first layer at interface 1 is polarised the other way, which makes a head-to-head wall about 5 Å in, with an extra O atom. The learned potential PET-MAD annealed its faces from 2200 K, with springs that kept the electrode whole and the layers from mixing. r²SCAN took the lowest of 3 such stacks, tried 14 local disturbances on it (none of the last round lowered it by over 0.06 eV), and relaxed its atoms and period. It is one model, and a real interface has many structures. The Zr atoms at the head-to-head wall can trap electrons, which then count in the charge state of a defect beside them.", "method": "Plane-wave PAW DFT, with waves that fade out about a cutoff of 510 eV and end at 561, a shifted 2×2×1 k-mesh and 0.2 eV of Gaussian smearing, extrapolated to none. The meta-GGA r²SCAN relaxed all the atoms. The screened hybrid HSE06, the meta-GGA LAK and the GGA PBEsol are single points on its structures. Each functional's last run had a search for lower electronic states, and a free spin unless a note says otherwise. A hybrid gives the oxide the widest gap of these, and is the least suited to the metal. The learned potential PET-MAD relaxed 11 starts at this site. r²SCAN relaxed 2 of the resulting forms. Before r²SCAN's lowest form was chosen, another learned potential relaxed 64 distortions of the best so far, which gave no new form to try. The lattice is the clean stack's. Every formation energy includes r²SCAN's step to a 4×4×1 mesh, which is −0.01 eV. The oxide's band edges are its bulk's in the same functional, lined up by the potential at its inner atoms. The cell is neutral, so any charge on the defect comes from the electrodes, whose Fermi level sets it. Every value is for this cell's 6.3 × 10¹³ defects per cm², with no correction to a lone defect. Inside the oxide that density favours smaller charges, lowers a positive defect's levels and raises a negative one's. No value has vibrations or temperature.", "known_errors": "Against 10 measured barriers for electrons, in stacks with stoichiometric interfaces, HSE06 was 1.34 eV off on average (42% of their size), mostly too low. That failed our check, as it did no better between like cases than predicting no change. Against 8 measured barriers for electrons, in stacks with oxidised interfaces, HSE06 was 0.80 eV off on average (25% of their size), mostly too low. That failed our check, as it did no better between like cases than predicting no change. A defect's shift of the barrier had the measured sign in 9 of 9 cases in HSE06, as a median over sites, though 7 of those medians were under 0.1 eV. No formation energy or size of a shift was checked. Where this model's barriers differ from a real gate's, a defect inside the oxide can take another charge there, and its energy differs by about its charge times that. In r²SCAN, doubling the cell's area (at one k-point) lowered the formation energies of charged defects inside the oxide by 0.07 to 0.21 eV in HfO₂ (four cases, averaging 3.5% of their mean size) and by 0.4 to 0.5 eV in SiO₂ (three, 23%). It moved two in amorphous Al₂O₃ by −0.1 and +0.7 eV, the second of which had rebuilt the small cell's glass, and two at an interface by up to 0.06 eV. A harder search, from other random starts, agreed within 0.02 eV in 22 of 23 sampled cases, and lowered one O vacancy in a glass by 1.4 eV (23%). Both used only PET-MAD. Further starts from another learned potential lowered 5 of 50 cases by over 0.1 eV, by a median of 0.4 eV (19%) and up to 4.8, and the method says whether this case had those. No search annealed, so a lower form can still be missed, above all in a glass.", "notes": ["In LAK, r²SCAN and PBEsol the oxide's inner atoms hold a little charge at the Fermi level, in the tails of the electrode's states or in states of their own.", "The clean oxide has filled states of its own in its gap, 1.1 eV under the Fermi level in r²SCAN.", "With a free spin HSE06 makes a false magnet of this electrode (0.19 μB on its average atom), so its values here have no spin."], "conventions": "A formation energy exchanges atoms with O₂ molecules. Edges and peaks count from the Fermi level, and the near atoms' places from the defect, with z rising through the oxide from interface 1 to 2. The barrier runs from the Fermi level to the oxide's conduction edge. The bands' shift fades towards a far electrode because the two are shorted. The barrier's shift follows that of the bands back to the nearer interface, and a positive one raises the electrode's effective work function. A peak is one in the density of Kohn–Sham states on the oxide's atoms near the defect, between −5 and +2.8 eV, and isn't a charge transition level. An orbital of both spins that lay wholly on those atoms would count as two states. The energy of moving this site's O atom elsewhere is the vacancy's formation energy plus that of the O in its new place, in a separate cell with r²SCAN's structure, so the two don't interact. A negative scavenging energy means that the electrode's interior would take it. An O that is added at the interface often takes another's site and pushes that one along it or into the oxide, so its energy depends on this model's structure.", "the_site_in_the_clean_stack_in_r²SCAN": [{"atom": "O351", "bonds_angstrom": ["Ti 2.11", "Zr 2.12", "Ti 2.14", "Ti 2.26"], "bader_charge": -1.4}], "formation_energy_eV": {"HSE06": 5.44, "LAK": 5.72, "r²SCAN": 5.76, "PBEsol": 5.41}, "scavenging_energies_eV": {"between the electrode's inner atoms": {"HSE06": 6.52, "LAK": 7.19, "r²SCAN": 6.9, "PBEsol": 6.5}, "in a vacancy of N that the electrode already has": {"HSE06": 0.99, "LAK": 0.88, "r²SCAN": 0.83, "PBEsol": 0.83}}, "moving_its_O_to_the_nearer_interface_eV": {"HSE06": 1.59, "LAK": 1.99, "r²SCAN": 1.94, "PBEsol": 1.79}, "electron_barrier_of_the_clean_interface_eV": {"HSE06": 0.96, "LAK": 0.74, "r²SCAN": 0.75, "PBEsol": 0.64}, "shift_of_that_barrier_eV": {"HSE06": 0.02, "LAK": 0.02, "r²SCAN": 0.01, "PBEsol": 0.01}, "agreement_of_the_functionals": {"formation_energy": "the same sign in all, with a spread of 0.35 eV, or 6% of its mean size", "shift_of_the_barrier": "within 0.02 eV of zero in all, with a spread of 0.01 eV"}, "relaxed_structure": {"r²SCAN": {"bonds_angstrom": {"Ti12": {"N34": 2.07, "N30": 2.07, "N33": 2.1, "O368": 2.15, "O356": 2.37}, "Zr339": {"O325": 2.05, "O328": 2.1, "O320": 2.14, "O356": 2.24, "O316": 2.31, "O366": 2.31}, "Ti8": {"N26": 2.06, "N30": 2.07, "N29": 2.11, "O373": 2.15, "O366": 2.18}, "Ti11": {"N28": 2.04, "N29": 2.07, "N33": 2.08, "O369": 2.16, "O355": 2.17}}, "distances_across_the_vacancy_angstrom": {"Ti12–Ti11": {"now": 3.08, "clean": 3.0}, "Ti12–Ti8": {"now": 3.03, "clean": 3.03}, "Ti8–Ti11": {"now": 3.11, "clean": 3.05}, "Zr339–Ti8": {"now": 3.25, "clean": 3.25}, "Ti12–Zr339": {"now": 3.27, "clean": 3.28}, "Zr339–Ti11": {"now": 4.46, "clean": 4.36}}, "largest_move_of_a_host_atom_angstrom": {"within 5 Å": 0.07, "beyond": 0.04}, "near_atoms_angstrom": {"Ti12": [1.51, 0.74, 1.25], "Ti8": [-1.53, 0.77, 1.26], "Zr339": [-0.03, 1.52, -1.53], "Ti11": [-0.01, -1.94, 1.27], "N30": [0.0, 1.61, 2.37], "O325": [-1.59, 0.48, -2.35], "O316": [1.02, -0.17, -2.7], "O366": [-1.51, 2.51, -0.06], "O356": [1.33, 2.65, -0.15], "N33": [1.5, -1.03, 2.37], "N29": [-1.51, -1.02, 2.37], "O368": [2.97, -0.34, 0.1], "O373": [-3.03, -0.21, 0.09], "O355": [1.46, -2.73, -0.12], "O369": [-1.51, -2.78, -0.05], "Zr342": [2.46, -1.23, -1.65], "Zr338": [-2.53, -1.24, -1.61], "O320": [1.4, 2.43, -2.84], "O328": [-0.96, 3.15, -2.48], "N34": [2.99, 1.57, 2.43], "N26": [-3.0, 1.59, 2.44], "N28": [0.01, -3.65, 2.39]}}}, "electrons": {"HSE06": {"oxide_edges_nearest_the_defect_in_the_clean_stack_eV": {"valence": -4.61, "conduction": 0.96}, "those_edges_as_the_layer_of_defects_shifts_them_eV": {"valence": -4.59, "conduction": 0.98}, "peaks_that_it_adds_in_that_gap": [{"eV": -2.0, "state": "filled", "states_on_the_near_atoms": 0.6, "mostly_on": ["Zr339"]}, {"eV": 0.67, "state": "empty", "states_on_the_near_atoms": 0.6, "mostly_on": ["Zr339", "Zr342"]}], "bader_electrons_gained_by_the_electrode": 0.82, "bader_charges": {"Ti12": 1.45, "Zr339": 2.27, "Ti8": 1.53, "Ti11": 1.67}, "their_changes_from_the_clean_stack": {"Ti12": -0.38, "Zr339": -0.44, "Ti8": -0.33, "Ti11": -0.17}, "shift_of_the_oxide's_bands_eV_by_distance_from_that_interface": {"4 Å": 0.02, "7 Å": 0.01, "9 Å": 0.01, "12 Å": 0.01, "15 Å": 0.0}}, "LAK": {"oxide_edges_nearest_the_defect_in_the_clean_stack_eV": {"valence": -3.83, "conduction": 0.74}, "those_edges_as_the_layer_of_defects_shifts_them_eV": {"valence": -3.82, "conduction": 0.76}, "peaks_that_it_adds_in_that_gap": [{"eV": -1.74, "state": "filled", "states_on_the_near_atoms": 0.6, "mostly_on": ["Zr339"]}, {"eV": 0.47, "state": "empty", "states_on_the_near_atoms": 0.4, "mostly_on": ["Zr339", "Zr342"]}], "bader_electrons_gained_by_the_electrode": 0.79, "bader_charges": {"Ti12": 1.46, "Zr339": 2.21, "Ti8": 1.55, "Ti11": 1.7}, "their_changes_from_the_clean_stack": {"Ti12": -0.39, "Zr339": -0.49, "Ti8": -0.33, "Ti11": -0.16}, "spin_on_the_near_atoms_muB": 0.0, "shift_of_the_oxide's_bands_eV_by_distance_from_that_interface": {"4 Å": 0.01, "7 Å": 0.01, "9 Å": 0.01, "12 Å": 0.01, "15 Å": 0.0}}, "r²SCAN": {"oxide_edges_nearest_the_defect_in_the_clean_stack_eV": {"valence": -3.71, "conduction": 0.75}, "those_edges_as_the_layer_of_defects_shifts_them_eV": {"valence": -3.69, "conduction": 0.76}, "peaks_that_it_adds_in_that_gap": [{"eV": -1.58, "state": "filled", "states_on_the_near_atoms": 0.6, "mostly_on": ["Zr339"]}, {"eV": 0.48, "state": "empty", "states_on_the_near_atoms": 0.5, "mostly_on": ["Zr339", "Zr342"]}], "bader_electrons_gained_by_the_electrode": 0.81, "bader_charges": {"Ti12": 1.42, "Zr339": 2.23, "Ti8": 1.49, "Ti11": 1.64}, "their_changes_from_the_clean_stack": {"Ti12": -0.37, "Zr339": -0.44, "Ti8": -0.33, "Ti11": -0.17}, "spin_on_the_near_atoms_muB": 0.0, "shift_of_the_oxide's_bands_eV_by_distance_from_that_interface": {"4 Å": 0.01, "7 Å": 0.01, "9 Å": 0.01, "12 Å": 0.0, "15 Å": 0.0}}, "PBEsol": {"oxide_edges_nearest_the_defect_in_the_clean_stack_eV": {"valence": -3.24, "conduction": 0.64}, "those_edges_as_the_layer_of_defects_shifts_them_eV": {"valence": -3.22, "conduction": 0.65}, "peaks_that_it_adds_in_that_gap": [{"eV": -1.33, "state": "filled", "states_on_the_near_atoms": 0.6, "mostly_on": ["Zr339"]}, {"eV": 0.45, "state": "empty", "states_on_the_near_atoms": 0.5, "mostly_on": ["Zr339", "Zr342"]}], "bader_electrons_gained_by_the_electrode": 0.77, "bader_charges": {"Ti12": 1.36, "Zr339": 2.16, "Ti8": 1.42, "Ti11": 1.54}, "their_changes_from_the_clean_stack": {"Ti12": -0.34, "Zr339": -0.38, "Ti8": -0.31, "Ti11": -0.17}, "spin_on_the_near_atoms_muB": 0.0, "shift_of_the_oxide's_bands_eV_by_distance_from_that_interface": {"4 Å": 0.01, "7 Å": 0.01, "9 Å": 0.01, "12 Å": 0.0, "15 Å": 0.0}}}, "run_times": ["search of the defect's forms with the learned potential PET-MAD, 5 runs (373 to 375 atoms): 201 to 736 s each on 16 vCPUs (AMD EPYC, Intel Xeon).", "relaxation with r²SCAN, 15 runs (373 to 375 atoms): 123 to 826 s each on 32 vCPUs (AMD EPYC, Intel Xeon).", "single point with r²SCAN, 12 runs (373 to 375 atoms): 703 to 1,711 s each on 32 vCPUs (AMD EPYC).", "relaxations with a learned potential, and not DFT, 5 runs (373 to 375 atoms): 10 to 14 s each on one shared H100.", "single point with HSE06, 5 runs (373 to 375 atoms): 131 to 2,319 s each on one H200.", "single point with LAK, 6 runs (373 to 375 atoms): 1,137 to 2,050 s each on 32 vCPUs (AMD EPYC).", "single point with PBEsol, 6 runs (373 to 375 atoms): 508 to 1,277 s each on 32 vCPUs (AMD EPYC).", "survey of an interstitial's places with the learned potential PET-MAD, 2 runs (375 atoms): 207 to 281 s each on 16 vCPUs (AMD EPYC, Intel Xeon).", "single point with HSE06, 2 runs (373 to 374 atoms): 145 to 151 s each on one H100."]}